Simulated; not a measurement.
{"title": "Dissociative adsorption, on bare anatase TiO₂(101): SiH(NMe₂)₃ dissociates at its bond to NMe₂", "sort": "dissociative adsorption", "process": "Steps of this sort occur in chemical vapour and atomic layer deposition. These molecules and this surface are one of many combinations that were calculated for comparison, and need not be a working process.", "equation": "SiH(NMe₂)₃ → SiH(NMe₂)₂* + NMe₂*", "notation": "A star marks what is bound to the surface. NMe₂ is dimethylamido.", "surface": "bare anatase TiO₂(101)", "molecules": ["SiH(NMe₂)₃, tris(dimethylamino)silane (3DMAS)"], "series": [{"series": "on several surfaces: SiH(NMe₂)₃ dissociates at its bond to NMe₂", "what_changes": "the surface", "here": "bare anatase TiO₂(101)"}, {"series": "on bare anatase TiO₂(101): a precursor of Si dissociates at its bond to NMe₂", "what_changes": "the rest of the precursor", "here": "SiH(NMe₂)₃"}], "method": {"slab": "The slab was cut from the bulk crystal, with 4 corrugated layers, of which the lowest is held. Its back is bare and relaxed. The cell has r²SCAN+rVV10's own lattice constants. For this record DFT relaxed all but the 36 held atoms of the slab's 144 (Ti₄₈O₉₆), in a periodic cell of 11.33 by 10.25 Å at 90° (1.16 nm²) that is 32.5 Å high. Any DFT that went into making the slab beforehand, as for its lattice constants, was done in our DFT code, another plane-wave PAW code.", "dft": "Plane-wave PAW DFT in VASP 6.6.1, with a cutoff of 500 eV, the Γ point alone, Gaussian smearing of 0.01 eV and a dipole correction. Each gas is one molecule in a box, at the same cutoff. The PAW datasets are VASP's C_GW_new, H_GW, N_GW_new, O_GW_new, Si and Ti_sv_GW, whose projectors are applied in real space on slabs. Structures were converged on r²SCAN+rVV10's own forces, to 0.03 eV/Å unless a doubt says otherwise, by our optimiser, in which a learned potential only chooses the next point. Each energy is then a single point from a fresh start, with its total moment held at a whole number. Where a closed shell on a slab had orbitals that polarise easily, or a narrow gap, a start with opposed moments was tried too, and a triplet if that won, if the gap was narrow or, in r²SCAN+rVV10, if one atom had filled and empty levels close together. A molecule with a small gap was tried at other total moments. Other methods began from r²SCAN+rVV10's moments, and on a slab kept an open shell's total. The lowest state is given, and that search can miss a lower one. The values in HSE06-D3(BJ), rev-vdW-DF2 and RPBE are such single points on r²SCAN+rVV10's structures, and not those methods' own minima or saddles. RPBE has no dispersion term, so can put a state that dispersion binds, as it does a large adsorbed molecule, far too high. Short launches in RPBE start each run, seed its spins, and print the charges of r²SCAN+rVV10's orbitals, which they then hold still. Their energies and forces, of which VASP can warn, aren't used.", "search": "Paths were searched with the potential PET-MAD (PET-MAD-S 1.6, learned from r²SCAN without spin), with D3(BJ) added. From 10 choices of reacting atoms it relaxed 224 poses with the bonds half made, tried to climb from 32 of them to saddles, and drove the bonds from 20 other starts, and found 30 paths, repeats included. The choices were of these sorts: with the molecule's Si brought to an O atom bonded to two Ti, and its N to a Ti atom bonded to five O, across the bond between those; with the molecule's Si brought to an O atom bonded to two Ti, and its N to a Ti atom bonded to five O; with the molecule's Si brought to an O atom bonded to three Ti, and its N to a Ti atom bonded to five O, across the bond between those; with the molecule's Si brought to an O atom bonded to three Ti, and its N to a Ti atom bonded to five O. A second learned potential made 183 further searches for saddles and relaxed 200 poses of the adsorbed gas. 3 of the lowest paths were then tried in DFT. The record gives one that runs downhill from the gas if there is one, and otherwise the lowest, preferring those without side reactions. Each saddle has a negative curvature in DFT, and was followed down on both sides. A lower path, or another reaction altogether, may exist. Any barrier between the gas and the path's start wasn't searched for in DFT.", "zero_point_terms": "They are harmonic, from the vibrations of 20 atoms at and around the reacting bonds, with all the others held. Each is for r²SCAN+rVV10's own states, and needn't suit a method whose value is between others. None is given for a value whose free molecule isn't wholly among those atoms. DFT's are from central differences of 0.03 Å, which soften the turning of an X–H, so that a free H₂'s or HF's reads up to about 200i cm⁻¹. "}, "known_errors": ["This sort of step missed our check against measurements. Against 2 measured activation energies of water's and methanol's sticking on Si(001), with zero-point terms added, r²SCAN+rVV10 was off by 0.45 eV on average (123% of their mean size), and too low in each. On the same structures the error was 0.27 eV (74%) in HSE06-D3(BJ), 0.33 eV (92%) in rev-vdW-DF2, 0.15 eV (40%) in RPBE. An apparent activation energy of sticking is only a rough measure of the saddle's energy from the gas. No precursor was checked. These checks, and any counts of repeated searches, are from calculations in our DFT code, another code. On our DFT code's structures for 81 cases, VASP's barriers and energies differed from that code's by a mean 0.016 eV in r²SCAN+rVV10 (1.4% of their mean size), by 0.009 eV or less in HSE06-D3(BJ) and RPBE (under 1%), and by 0.031 eV in rev-vdW-DF2 (3%). In the 38 quickest of 64 cases that were repeated whole, r²SCAN+rVV10's values differed by a median 0.013 eV (1%). But three of those searches ended with another path or site, and had values up to fourfold, or 1.5 eV, apart.", "In 97 random steps of this kind, searched with one potential, a second search with twice the tries found a path more than 0.1 eV lower, or one with no barrier, in 16, where barriers averaged 0.9 eV. Three slower ones hadn't ended, and neither search can find a mechanism that wasn't among its routes.", "In our DFT code, a finer k-mesh moved barriers and reaction energies by under 0.01 eV on average (under 1%), and by 0.17 eV at most.", "Energies are electronic ones, extrapolated to no smearing, with no zero-point, thermal or entropy terms and no spin–orbit coupling. They hold for this slab and coverage, and the slab's size wasn't varied for this case."], "reacting_bonds": {"site_and_mechanism": "with the molecule's Si brought to an O atom bonded to two Ti, and its N to a Ti atom bonded to five O, across the bond between those", "bonds_to_form": ["Si145–O139", "N148–Ti133"], "bonds_to_break": ["Si145–N148"], "bonds_free_to_break_or_stay": ["O139–Ti133"]}, "outcome": "One saddle was found on the path.", "values": [{"quantity": "barrier", "definition": "The energy of the saddle less that of the adsorbed complex. The path itself starts 0.27 eV above the latter, and no barrier between those two was calculated.", "eV": {"r²SCAN+rVV10": 0.71, "HSE06-D3(BJ)": 0.76, "rev-vdW-DF2": 0.74, "RPBE": 0.83}, "agreement": "The slab's 3 methods with dispersion span 0.05 eV, or 7% of r²SCAN+rVV10's value.", "zero_point_term_to_add_eV": {"r²SCAN+rVV10": -0.03}}, {"quantity": "saddle's energy from the gas", "definition": "The energy of the saddle less that of the reactants apart. It's negative where the saddle lies below the gas's level.", "eV": {"r²SCAN+rVV10": -0.76, "HSE06-D3(BJ)": -0.88, "rev-vdW-DF2": -0.5, "RPBE": 1.55}, "agreement": "The slab's 3 methods with dispersion agree on the sign, and span 0.38 eV, or 50% of r²SCAN+rVV10's value. RPBE, without dispersion, has the opposite sign to r²SCAN+rVV10."}, {"quantity": "reverse barrier", "definition": "The energy of the saddle less that of the path's end.", "eV": {"r²SCAN+rVV10": 0.77, "HSE06-D3(BJ)": 0.78, "rev-vdW-DF2": 0.74, "RPBE": 0.85}, "agreement": "The slab's 3 methods with dispersion span 0.04 eV, or 5% of r²SCAN+rVV10's value.", "zero_point_term_to_add_eV": {"r²SCAN+rVV10": 0.01}}, {"quantity": "largest rise", "definition": "Each method's own largest rise from one state to a later one, between the reactants and the products, among the states that it calculated. In r²SCAN+rVV10 it's from the adsorbed complex to the saddle.", "eV": {"r²SCAN+rVV10": 0.71, "HSE06-D3(BJ)": 0.76, "rev-vdW-DF2": 0.74, "RPBE": 1.55}, "agreement": "The slab's 3 methods with dispersion span 0.05 eV, or 7% of r²SCAN+rVV10's value.", "zero_point_term_to_add_eV": {"r²SCAN+rVV10": -0.03}}, {"quantity": "adsorption energy", "definition": "The energy of the adsorbed complex less that of the reactants apart. It's negative where the gas binds, before it reacts. Only places near the reacting sites were searched.", "eV": {"r²SCAN+rVV10": -1.47, "HSE06-D3(BJ)": -1.63, "rev-vdW-DF2": -1.25, "RPBE": 0.72}, "agreement": "The slab's 3 methods with dispersion agree on the sign, and span 0.38 eV, or 26% of r²SCAN+rVV10's value. RPBE, without dispersion, has the opposite sign to r²SCAN+rVV10."}, {"quantity": "reaction energy", "definition": "The energy of the path's end less that of the reactants apart. It's negative where the step releases energy. The product is the minimum in which this path ends, and may not be the lowest.", "eV": {"r²SCAN+rVV10": -1.53, "HSE06-D3(BJ)": -1.66, "rev-vdW-DF2": -1.24, "RPBE": 0.7}, "agreement": "The slab's 3 methods with dispersion agree on the sign, and span 0.42 eV, or 27% of r²SCAN+rVV10's value. RPBE, without dispersion, has the opposite sign to r²SCAN+rVV10."}, {"quantity": "reaction energy to the lowest product found", "definition": "The same equation's energy, to the lowest product of a separate search over sites and conformers, which a learned potential proposed and DFT relaxed. No path to that product was calculated. This case's series take this value. Its route or site, before it relaxed: with the molecule's Si brought to an O atom bonded to two Ti, and its N to a Ti atom bonded to five O. In it Ti135 is bonded to O141, N148, O131, O129, O122 and O111; O139 is bonded to Si145, Ti115 and Ti133; Si145 is bonded to H146, O139, N166 and N157; N148 is bonded to C149, C147 and Ti135.", "eV": {"r²SCAN+rVV10": -2.0, "HSE06-D3(BJ)": -2.17, "rev-vdW-DF2": -1.68, "RPBE": 0.4}, "agreement": "The slab's 3 methods with dispersion agree on the sign, and span 0.49 eV, or 24% of r²SCAN+rVV10's value. RPBE, without dispersion, has the opposite sign to r²SCAN+rVV10."}], "rate_constants": {"about": "log₁₀ of rates in s⁻¹ over one saddle at one site, by harmonic transition-state theory. Each takes its method's energies, and r²SCAN+rVV10's quantum vibrations of the atoms that the zero-point terms cover, with those under 50 cm⁻¹ raised to that. The spread is that of the methods with dispersion. It isn't the whole error, since tunnelling, other paths, anharmonic motion and the other atoms' entropy are left out. None is given where a barrier is too low for the theory, or from a molecule that the method binds by under 3kT. They haven't been checked against measurements, and aren't rates of growth or etching.", "tables": [{"of": "From the adsorbed complex over the saddle. The molecule can desorb instead, so this doesn't rank gases by how readily they react.", "rates": [{"celsius": 100, "log10_per_second": {"r²SCAN+rVV10": 3.2, "HSE06-D3(BJ)": 2.6, "rev-vdW-DF2": 2.8, "RPBE": null}, "spread_in_decades": 0.6}, {"celsius": 200, "log10_per_second": {"r²SCAN+rVV10": 5.2, "HSE06-D3(BJ)": 4.7, "rev-vdW-DF2": 4.8, "RPBE": null}, "spread_in_decades": 0.5}, {"celsius": 300, "log10_per_second": {"r²SCAN+rVV10": 6.4, "HSE06-D3(BJ)": 6.0, "rev-vdW-DF2": 6.1, "RPBE": null}, "spread_in_decades": 0.4}, {"celsius": 400, "log10_per_second": {"r²SCAN+rVV10": 7.3, "HSE06-D3(BJ)": 7.0, "rev-vdW-DF2": 7.1, "RPBE": null}, "spread_in_decades": 0.3}]}, {"of": "Backwards from the path's end over the saddle.", "rates": [{"celsius": 100, "log10_per_second": {"r²SCAN+rVV10": 1.6, "HSE06-D3(BJ)": 1.4, "rev-vdW-DF2": 2.0, "RPBE": 0.5}, "spread_in_decades": 0.6}, {"celsius": 200, "log10_per_second": {"r²SCAN+rVV10": 3.8, "HSE06-D3(BJ)": 3.6, "rev-vdW-DF2": 4.1, "RPBE": 2.9}, "spread_in_decades": 0.5}, {"celsius": 300, "log10_per_second": {"r²SCAN+rVV10": 5.2, "HSE06-D3(BJ)": 5.1, "rev-vdW-DF2": 5.5, "RPBE": 4.5}, "spread_in_decades": 0.4}, {"celsius": 400, "log10_per_second": {"r²SCAN+rVV10": 6.2, "HSE06-D3(BJ)": 6.1, "rev-vdW-DF2": 6.4, "RPBE": 5.6}, "spread_in_decades": 0.3}]}]}, "notes": ["HSE06-D3(BJ)'s exact exchange is on VASP's coarser grid (PRECFOCK = Fast). "], "states": {"about": "All of these are r²SCAN+rVV10's, unless a key names another method. An atom's number is its place in the cell, and a bonded neighbour is any atom within about 1.3 times the sum of the covalent radii, which at a saddle can be a mere contact. Energies count from the surface before the step, with any arriving gas far away. An imaginary wavenumber is from DFT's curvature along a direction that the optimiser's model gave, so its size is roughly a lower limit. A slab's gap and edges are those of the whole thin slab at its k-points, surface states and underside included, so they aren't the material's own. Where a molecule has no bound empty level, its LUMO is a state of its box. The dipole is the whole cell's, and is positive where its positive end is on top. Bader's charges are from VASP's smooth valence density, in basins that critic2 found, and in tests lay up to 0.23 e from those of our DFT code (about 6% of Si's, and 10% of H's). ", "in_order": [{"state": "the surface before the step", "is": "a minimum", "lengths_Å": {"O139–Ti133": 1.82}, "bonded_neighbours_Å": {"Ti133": "O109 1.77, O139 1.82, O127 1.97, O128 1.97, O123 2.03", "O139": "Ti133 1.82, Ti115 1.83"}, "bader_charges_e": {"Ti133": 2.27, "O139": -1.03}, "gap_eV": {"r²SCAN+rVV10": 2.89, "HSE06-D3(BJ)": 4.04}, "band_edges_from_the_vacuum_eV": {"r²SCAN+rVV10": {"highest_filled": -7.86, "lowest_empty": -4.97}, "HSE06-D3(BJ)": {"highest_filled": -8.58, "lowest_empty": -4.55}}, "dipole_e_Å": 0.0}, {"state": "the arriving gas", "is": "a molecule of SiC₆H₁₉N₃", "lengths_Å": {"Si145–N148": 1.71}, "bonded_neighbours_Å": {"Si145": "H146 1.49, N148 1.71, N166 1.72, N157 1.72", "N148": "C149 1.45, C147 1.45, Si145 1.71"}, "bader_charges_e": {"Si145": 2.98, "N148": -1.55}, "homo_lumo_gap_eV": {"r²SCAN+rVV10": 4.68, "HSE06-D3(BJ)": 5.06}}, {"state": "the adsorbed complex", "is": "a minimum off the path, the lowest that was found with the gas whole, which may lie at another site", "energy_eV": -1.47, "lengths_Å": {"Si145–N148": 1.8, "N148–Ti136": 2.41, "N166–Ti133": 2.43}, "bonded_neighbours_Å": {"Ti133": "O139 1.84, O109 1.86, O127 1.95, O128 1.98, O123 2.06, N166 2.43", "Ti136": "O142 1.84, O112 1.86, O127 1.94, O130 1.98, O126 2.06, N148 2.41", "Si145": "H146 1.46, N157 1.72, N166 1.80, N148 1.80", "N148": "C147 1.48, C149 1.49, Si145 1.80, Ti136 2.41", "N166": "C165 1.48, C167 1.49, Si145 1.80, Ti133 2.43"}, "bader_charges_e": {"Ti133": 2.3, "Ti136": 2.3, "Si145": 2.94, "N148": -1.47, "N166": -1.49, "sum over the atoms from the gas": 0.18}, "gap_eV": {"r²SCAN+rVV10": 1.67, "HSE06-D3(BJ)": 2.75}, "dipole_e_Å": 0.92, "other_bonds_since_the_reactants": "Ti133–N166 and Ti136–N148 formed"}, {"state": "the path's start", "is": "a minimum", "energy_eV": -1.2, "lengths_Å": {"Si145–O139": 2.72, "N148–Ti133": 2.37, "Si145–N148": 1.82, "O139–Ti133": 1.84}}, {"state": "the saddle", "is": "a saddle", "energy_eV": -0.76, "lengths_Å": {"Si145–O139": 1.74, "N148–Ti133": 2.1, "Si145–N148": 2.24, "O139–Ti133": 2.01}, "angles_deg": {"N148–Si145–O139": 72, "Ti133–O139–Si145": 116, "Si145–N148–Ti133": 94, "O139–Ti133–N148": 71}, "bonded_neighbours_Å": {"Ti133": "O127 1.95, O109 1.96, O128 1.97, O123 1.98, O139 2.01, N148 2.10", "O139": "Si145 1.74, Ti115 1.91, Ti133 2.01", "Si145": "H146 1.53, N157 1.73, N166 1.74, N148 2.24, O139 1.74", "N148": "C147 1.47, C149 1.47, Ti133 2.10, Si145 2.24"}, "bader_charges_e": {"Ti133": 2.3, "O139": -1.36, "Si145": 2.98, "N148": -1.27, "sum over the atoms from the gas": 0.34}, "gap_eV": {"r²SCAN+rVV10": 0.56, "HSE06-D3(BJ)": 1.53}, "dipole_e_Å": 0.31}, {"state": "the path's end", "is": "a minimum", "energy_eV": -1.53, "lengths_Å": {"Si145–O139": 1.66, "N148–Ti133": 1.9, "Si145–N148": 3.53, "O139–Ti133": 2.1}, "bonded_neighbours_Å": {"Ti133": "N148 1.90, O127 1.93, O123 1.99, O128 2.05, O139 2.10, O109 2.12", "O139": "Si145 1.66, Ti115 2.03, Ti133 2.10", "Si145": "H146 1.50, O139 1.66, N157 1.70, N166 1.71", "N148": "C147 1.45, C149 1.45, Ti133 1.90"}, "bader_charges_e": {"Ti133": 2.27, "O139": -1.47, "Si145": 3.02, "N148": -1.19, "sum over the atoms from the gas": 0.54}, "gap_eV": {"r²SCAN+rVV10": 1.21, "HSE06-D3(BJ)": 2.19}, "dipole_e_Å": 0.61}]}, "structures": {"about": "Positions in Å of the reacting groups and the atoms that hold them, with the vacuum along +z. The slab is periodic in its plane, so two bonded atoms may be printed a cell apart. The minima and saddles are r²SCAN+rVV10's.", "the path's start": "O109 1.89 1.99 16.51; Ti115 1.87 3.81 17.37; O123 1.88 -0.90 17.43; O127 -0.02 0.53 18.20; O128 3.80 0.56 18.09; Ti133 1.89 1.03 18.14; O139 1.83 2.73 18.83; Si145 1.23 1.89 21.35; H146 -0.02 2.08 20.59; C147 3.52 0.43 20.92; N148 2.12 0.58 20.45; C149 1.43 -0.70 20.74; H150 3.55 0.31 22.02; H151 4.13 1.29 20.65; H152 3.95 -0.47 20.48; H153 0.37 -0.62 20.52; H154 1.56 -0.98 21.80; H155 1.85 -1.49 20.12; C156 1.55 1.13 24.02; N157 0.69 1.30 22.87; C158 -0.61 0.68 23.04; H159 2.50 1.65 23.86; H160 1.77 0.07 24.22; H161 1.08 1.55 24.92; H162 -0.54 -0.41 23.18; H163 -1.24 0.87 22.17; H164 -1.12 1.09 23.93; C165 1.74 4.18 22.73; N166 2.23 3.23 21.73; C167 3.35 3.80 21.01; H168 0.88 3.77 23.26; H169 1.44 5.13 22.26; H170 2.52 4.40 23.46; H171 4.18 4.01 21.69; H172 3.71 3.16 20.21; H173 3.06 4.76 20.54", "the saddle": "O109 1.92 2.09 16.56; Ti115 1.88 3.92 17.26; O123 1.88 -0.84 17.47; O127 -0.03 0.58 18.17; O128 3.80 0.59 18.10; Ti133 1.88 1.00 18.19; O139 1.76 2.89 18.86; Si145 1.14 3.08 20.48; H146 0.22 4.19 19.97; C147 3.32 0.97 20.85; N148 1.96 1.00 20.29; C149 1.25 -0.20 20.76; H150 3.29 1.11 21.94; H151 3.94 1.76 20.43; H152 3.80 0.00 20.64; H153 0.17 -0.07 20.65; H154 1.47 -0.39 21.82; H155 1.56 -1.09 20.21; C156 0.35 1.79 22.84; N157 -0.02 2.52 21.64; C158 -1.35 3.09 21.77; H159 1.41 1.53 22.83; H160 -0.24 0.87 22.97; H161 0.18 2.41 23.73; H162 -2.10 2.30 21.87; H163 -1.60 3.69 20.90; H164 -1.42 3.73 22.67; C165 2.10 4.64 22.51; N166 2.43 3.86 21.34; C167 3.63 4.35 20.71; H168 1.14 4.32 22.93; H169 2.02 5.71 22.28; H170 2.87 4.53 23.29; H171 4.49 4.31 21.40; H172 3.89 3.77 19.83; H173 3.54 5.43 20.43", "the path's end": "O109 1.89 2.10 16.60; Ti115 1.88 3.86 17.24; O123 1.85 -0.84 17.46; O127 -0.06 0.53 18.26; O128 3.82 0.62 18.02; Ti133 1.82 0.93 18.37; O139 1.65 2.91 19.03; Si145 1.04 3.70 20.36; H146 0.14 4.79 19.84; C147 3.43 0.74 20.80; N148 2.19 0.37 20.15; C149 1.55 -0.77 20.79; H150 3.29 0.83 21.89; H151 3.81 1.69 20.42; H152 4.20 -0.04 20.63; H153 0.52 -0.88 20.45; H154 1.55 -0.63 21.88; H155 2.08 -1.70 20.56; C156 0.48 2.03 22.49; N157 0.00 2.92 21.45; C158 -1.40 3.26 21.61; H159 1.54 1.85 22.39; H160 -0.05 1.07 22.46; H161 0.30 2.47 23.49; H162 -2.04 2.37 21.50; H163 -1.71 3.99 20.87; H164 -1.57 3.67 22.62; C165 2.12 5.01 22.49; N166 2.37 4.30 21.24; C167 3.68 4.59 20.70; H168 1.12 4.80 22.85; H169 2.21 6.10 22.35; H170 2.85 4.71 23.26; H171 4.47 4.36 21.42; H172 3.87 3.98 19.81; H173 3.80 5.67 20.46"}, "run_times": ["search for the step's paths with the learned potential PET-MAD and D3(BJ) (173 atoms): 10,508 s on 16 vCPUs (AMD EPYC).", "first guesses at the step's saddles with the learned potential PET-MAD and D3(BJ) (173 atoms): 737 s on 16 vCPUs (AMD EPYC).", "searches for saddles and their ends with a learned potential, and not DFT, 3 runs (173 atoms): 29 to 320 s each on one shared H100.", "turning groups about their bonds, with no energies: 3 s on 4 vCPUs (Intel Xeon).", "relaxations with a learned potential, and not DFT, 2 runs (173 atoms): 49 to 52 s each on one shared H100.", "checks of the proposed structures with the learned potential PET-MAD and D3(BJ), 2 runs (173 atoms): 29 to 795 s each on 8 vCPUs (AMD EPYC, Intel Xeon).", "r²SCAN+rVV10 relaxation in VASP, with the learned potential PET-MAD choosing the steps, 9 runs (144 to 173 atoms): 972 to 4,045 s each on 32 vCPUs (AMD EPYC, Intel Xeon).", "r²SCAN+rVV10 single point in VASP, after a rough start in RPBE, 12 runs (144 to 173 atoms): 500 to 1,198 s each on 32 vCPUs (AMD EPYC, Intel Xeon).", "r²SCAN+rVV10 relaxation of a molecule in VASP, with the learned potential PET-MAD choosing the steps (29 atoms): 1,168 s on 8 vCPUs (AMD EPYC).", "r²SCAN+rVV10 single point of a molecule in VASP, after a rough start in RPBE (29 atoms): 243 s on 8 vCPUs (Intel Xeon).", "r²SCAN+rVV10 search for saddles and their ends in VASP, with the learned potential PET-MAD choosing the steps (173 atoms): 47,137 s on 32 vCPUs (Intel Xeon).", "search for the lowest product with the learned potential PET-MAD and D3(BJ) (173 atoms): 891 s on 16 vCPUs (AMD EPYC).", "rev-vdW-DF2 single point in VASP, after a rough start in RPBE, 5 runs (144 to 173 atoms): 387 to 4,221 s each on 16 vCPUs (AMD EPYC, Intel Xeon).", "RPBE single point in VASP, after a rough start in RPBE, 5 runs (144 to 173 atoms): 527 to 752 s each on 16 vCPUs (AMD EPYC, Intel Xeon).", "HSE06-D3(BJ) single point in VASP, after a rough start in RPBE, 5 runs (144 to 173 atoms): 2,485 to 3,570 s each on 32 vCPUs (AMD EPYC, Intel Xeon).", "rev-vdW-DF2 single point of a molecule in VASP, after a rough start in RPBE (29 atoms): 4,608 s on 8 vCPUs (AMD EPYC).", "RPBE single point of a molecule in VASP, after a rough start in RPBE (29 atoms): 1,524 s on 8 vCPUs (AMD EPYC).", "HSE06-D3(BJ) single point of a molecule in VASP, after a rough start in RPBE (29 atoms): 166 s on 8 vCPUs (Intel Xeon).", "r²SCAN+rVV10 force constants by finite differences in VASP, 4 runs (144 to 173 atoms): 9,823 to 22,570 s each on 32 vCPUs (AMD EPYC).", "r²SCAN+rVV10 force constants by finite differences in VASP (29 atoms): 8,255 s on 8 vCPUs (Intel Xeon)."]}